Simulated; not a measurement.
{"formula": "Hf2CBi2", "space_group": "R-3m", "property": "one free layer's structure and bands, and the energy to peel it off the crystal", "method": {"name": "r²SCAN+rVV10", "program": "dft", "known_error": "In our tests its exfoliation energies lay within the wide scatter of measurements for three crystals and 35% under the one measurement for a fourth, and of gapless layers only graphene has been compared, whose work function it put 0.3 eV too low."}, "notes": ["The layer's values leave out spin–orbit coupling.", "The layer was relaxed with about 14 Å of vacuum between its images, keeping its symmetry, and wasn't tested for distortions or unstable vibrations. Its cell is converged to about 0.3% by its stress, with any steps made between relaxations in fixed cells.", "The space group and the ground state are the bulk crystal's, as are the sizes of the errors in the later notes, though their warnings about the method hold for the layer too."], "caution": "Some of these results are doubtful; see the notes after them.", "values": {"exfoliation_energy_meV_per_Å2": 25.6, "exfoliation_energy_meV_per_atom": 50, "exfoliation_energy_from_a_better_stacking_meV_per_Å2": 27.0, "layer_band_gap_eV": 0.0, "layer_states_at_fermi_level_per_eV_per_atom": 0.31, "layer_work_function_eV": 4.07, "layer_magnetic_order": "none", "layer_thickness_between_outermost_nuclei_Å": 7.36, "layer_strain_when_freed_percent": 0.0, "layer_spacing_in_the_crystal_Å": 11.16, "shortest_contact_between_layers_Å": 4.26}, "structure": {"free_layer": {"layer_group_in_its_standard_setting": "p-3m1", "cell": {"a": 3.372, "b": 3.372, "gamma": 120.0}, "columns": ["element", "x", "y", "height_Å"], "atoms": [["Hf", 0.6667, 0.3333, -1.209], ["Hf", 0.3333, 0.6667, 1.209], ["C", 0.0, 0.0, 0.0], ["Bi", 0.3333, 0.6667, -3.68], ["Bi", 0.6667, 0.3333, 3.68]], "relaxed_in": "r²SCAN+rVV10"}, "bulk_crystal": {"cell": {"a": 3.372, "c": 33.491}, "sites": [["Hf", "6c", 0, 0, 0.3695], ["C", "3a", 0, 0, 0], ["Bi", "6c", 0, 0, 0.2232]], "relaxed_in": "r²SCAN+rVV10", "starting_structure": "a calculated one from the Alexandria database"}}, "ground_state": {"method": "r²SCAN+rVV10", "program": "dft", "energy_above_hull_meV_per_atom": 0, "magnetic_order": "none"}, "notes_on_the_results": {"notes": ["By an estimate from runs of rigid layers, the crystal would gain 1.4 meV/Å² by sliding its layers to another stacking.", "The shortest contact between the crystal's layers is Bi–Bi, which may be partly a chemical bond, unlike those in the van der Waals crystals of our tests.", "The remaining notes are on the crystal's structure and ground state.", "The crystal's relaxation moved far from the starting structure.", "The crystal's relaxation began in space group C2/m with 5 atoms in the primitive cell, and ended within 0.03 Å of the higher symmetry of space group R-3m."]}, "run_times": {"this_property": ["r²SCAN+rVV10 single point, 7 runs (5 atoms): from 14 s (289 k-points, spin-polarised, cell with vacuum) to 30 s (1,734 k-points) on 16 vCPUs (AMD EPYC), summing to 2.7 min.", "r²SCAN+rVV10 single point, 2 runs (5 atoms, 289 k-points, cell with vacuum): 12 to 24 s each on 4 vCPUs (AMD EPYC).", "r²SCAN+rVV10 relaxation in a fixed cell, 2 runs (5 atoms, 289 k-points, cell with vacuum, 4 steps): 9 s each on 16 vCPUs (AMD EPYC).", "r²SCAN+rVV10 single point with band energies (5 atoms, 289 k-points, bands at 141 k-points, cell with vacuum): 9 s on 16 vCPUs (AMD EPYC).", "Together these used 53 vCPU-minutes."]}}